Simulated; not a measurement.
{"formula": "SrZnTeO5", "space_group": "C2/c", "property": "electric field gradients and quadrupole couplings", "method": {"name": "r²SCAN", "program": "dft", "known_error": "In our tests on 74 crystals, 83 quadrupole couplings of various elements lay typically 10% from the measured ones, and within 25% four times in five, though small ones can be far off."}, "notes": ["The gradients are for atoms at rest. Vzz is the tensor's principal value of largest size. A coupling is the size of eQVzz/h, for the isotope's tabulated quadrupole moment Q (Stone, IAEA, INDC(NDS)-0833, 2021). A site's number counts its element's sites in the structure's order.", "Spin–orbit coupling is left out, which can move the gradients at and beside Te. In our tests it moved some heavy elements' by next to nothing, and Bi's in Bi₂Se₃ by over half.", "The remaining notes are on the crystal's structure and ground state.", "The gap of an oxide of Zn, Cd, In or tetravalent Sn in r²SCAN is often half the real one."], "values": {"sites": {"Sr": {"Vzz_1e21_V_per_m2": 12.6, "asymmetry": 0.15, "isotope": "87Sr", "quadrupole_coupling_size_MHz": 92.7, "highest_NQR_line_MHz": 15.4}, "Zn": {"Vzz_1e21_V_per_m2": 2.83, "asymmetry": 0.47, "Vzz_axis": "at 67° to its shortest bond (to O)", "isotope": "67Zn", "quadrupole_coupling_size_MHz": 8.35, "highest_NQR_line_MHz": 2.41}, "Te": {"Vzz_1e21_V_per_m2": 16.7, "asymmetry": 0.26}, "O1": {"Vzz_1e21_V_per_m2": 13.9, "asymmetry": 0.49, "isotope": "17O", "quadrupole_coupling_size_MHz": 8.6, "highest_NQR_line_MHz": 2.47}, "O2": {"Vzz_1e21_V_per_m2": 11.9, "asymmetry": 0.25, "isotope": "17O", "quadrupole_coupling_size_MHz": 7.4, "highest_NQR_line_MHz": 2.19}, "O3": {"Vzz_1e21_V_per_m2": 13.2, "asymmetry": 0.22, "isotope": "17O", "quadrupole_coupling_size_MHz": 8.16, "highest_NQR_line_MHz": 2.42}}}, "structure": {"cell": {"a": 6.773, "b": 9.397, "c": 7.418, "beta": 113.18}, "sites": [["Sr", "4e", 0, 0.334, 0.25], ["Zn", "4e", 0, 0.6911, 0.25], ["Te", "4a", 0, 0, 0], ["O", "4e", 0, 0.0655, 0.25], ["O", "8f", 0.094, 0.1902, 0.586], ["O", "8f", 0.206, 0.4464, 0.9222]], "relaxed_in": "r²SCAN", "starting_structure": "a calculated one from the Alexandria database"}, "ground_state": {"method": "r²SCAN", "program": "dft", "energy_above_hull_meV_per_atom": 5, "magnetic_order": "none"}, "run_times": {"this_property": ["r²SCAN single point with electric field gradients (16 atoms, 175 k-points): 7 s on 16 vCPUs (AMD EPYC)."]}}